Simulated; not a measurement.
{"formula": "Ba4Te3S", "space_group": "P2/c", "property": "refractive index and optical absorption", "method": {"name": "r²SCAN+rVV10 by independent particles, moved to HSE06's gap, without excitons, local fields, phonons or spin–orbit coupling", "program": "dft", "known_error": "In our tests on 54 crystals with direct gaps over 1.2 eV, it missed the refractive index measured below the gap by 3% on average, while Abbe numbers were about a quarter too high, and absorption near the edge was often only half the measured."}, "notes": ["If p, d or f levels of Te form a band edge, spin–orbit coupling mixes them, which can brighten a weak or forbidden transition, though not one that parity forbids, and can shrink the spread between polarisations.", "The onsets share the error of HSE06's gap. In our tests on 150 semiconductors to which it gave 1 to 4 eV, HSE06 missed the measured gap by 0.3 eV on average, and was up to about 1 eV too narrow in ionic ones.", "The remaining notes are on the crystal's structure and ground state.", "The gap in r²SCAN+rVV10 is typically 20 to 30% too narrow, by our tests.", "With spin–orbit coupling a gap in r²SCAN+rVV10 is usually too narrow, so it needn't be nearer the real one than the gap without."], "caution": "Some of these results are doubtful; see the notes after them.", "structure": {"cell": {"a": 8.417, "b": 9.72, "c": 8.393, "beta": 109.52}, "sites": [["Ba", "4g", 0.2559, 0.1351, 0.0108], ["Ba", "4g", 0.2681, 0.3842, 0.4962], ["Te", "2e", 0, 0.1259, 0.25], ["Te", "2e", 0, 0.6237, 0.25], ["Te", "2f", 0.5, 0.8735, 0.25], ["S", "2f", 0.5, 0.3789, 0.25]], "relaxed_in": "r²SCAN+rVV10", "starting_structure": "a calculated one from the Alexandria database"}, "values": {"refractive_index_at_long_wavelengths": 2.29, "electronic_permittivity": 5.25, "refractive_index_at_589_nm": 2.48, "birefringence_at_long_wavelengths": 0.004, "birefringence_at_589_nm": 0.003, "abbe_number": null, "onset_of_direct_absorption_at_1_per_μm_eV": 2.67, "onset_above_band_gap_eV": 0.35, "onset_of_direct_absorption_at_10_per_μm_eV": 2.92, "direct_absorption_at_589_nm_per_μm": 0, "efficiency_of_an_ideal_solar_cell_0.5_μm_thick_by_direct_absorption_percent": 8.5}, "ground_state": {"method": "r²SCAN+rVV10", "program": "dft", "energy_above_hull_meV_per_atom": 31, "magnetic_order": "none"}, "notes_on_the_results": {"notes": ["Every transition is moved up by 0.42 eV, which makes the least direct gap 2.32 eV, as in HSE06. That is also its band gap.", "The transition across r²SCAN+rVV10's least direct gap, at Γ, is forbidden or nearly so: its Kane energy 2|p|²/m is under 0.01 eV. The first transition at that point whose mean Kane energy is 1 eV or more lies 0.39 eV higher.", "Direct absorption that is under 1 per μm, but can still matter in a thick piece, begins at the least direct gap of 2.32 eV.", "Some polarisation reaches 1 per μm at 2.60 eV, and at 2.69 eV all of them do, a spread of 0.09 eV. The first polarisation lies at 33° from c and the last along b, 90° apart.", "Up to 9 eV, the mean ε₂, smoothed by 0.1 eV, has a peak of 8.1 at 6.1 eV.", "The mean index rises by 0.2427 from 656 to 486 nm, for an Abbe number of 6.1, which doesn't count, since the crystal absorbs at or near those wavelengths.", "Sunlight (AM1.5G) offers 8.6 mA/cm² above the band gap of 2.32 eV, of which a film 500 nm thick on a mirror, with no reflection at its front, absorbs 4.6. With only the radiative loss of a perfect absorber with that gap, a film's efficiency would be 8.5%.", "Spin–orbit coupling, which is left out, narrows the least direct gap by 0.25 eV, and may move the onsets by as much. The absorption at 589 nm could then be much stronger."]}, "run_times": {"this_property": ["HSE06 single point with band energies (16 atoms, 20 k-points, bands at 6 k-points): 43 s on 32 vCPUs (AMD EPYC).", "r²SCAN+rVV10 single point with independent-particle optics, 2 runs (16 atoms, 36 k-points): 23 s (1 k-point for the optics, 75 empty bands) and 12 min (148 empty bands, k·p interpolation between the k-points) on 16 vCPUs (AMD EPYC).", "Together these used 3.6 vCPU-hours."]}}